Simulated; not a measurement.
{"formula": "LaCr4C4", "space_group": "I4/m", "property": "electric field gradients and quadrupole couplings", "method": {"name": "r²SCAN", "program": "dft", "known_error": "In our tests on 74 crystals, none a known magnet or with a U, 83 quadrupole couplings lay typically 10% from the measured ones, but small ones can be far off, and in four salts with nearly degenerate d orbitals Fe's Mössbauer splittings were mostly 1.6 to 3 times too large."}, "notes": ["The gradients are for atoms at rest. Vzz is the tensor's principal value of largest size. A coupling is the size of eQVzz/h, for the isotope's tabulated quadrupole moment Q (Stone, IAEA, INDC(NDS)-0833, 2021).", "The remaining notes are on the crystal's structure and ground state.", "r²SCAN puts the magnetic metals Cr, Fe and Co too low in energy beside many of their compounds, so one that has been made can seem unstable, most of all where that element is among its competing phases.", "r²SCAN can give a metal moments that are too large, or that the real one lacks, and can choose the wrong order."], "caution": "Some of these results are doubtful; see the notes after them.", "values": {"sites": {"La": {"Vzz_1e21_V_per_m2": 10.1, "asymmetry": 0.37, "Vzz_axis": "along c", "isotope": "139La", "quadrupole_coupling_size_MHz": 50.5, "highest_NQR_line_MHz": 10.7}, "Cr": {"Vzz_1e21_V_per_m2": -1.75, "asymmetry": 0.64, "isotope": "53Cr", "quadrupole_coupling_size_MHz": 6.35, "highest_NQR_line_MHz": 3.38}, "C": {"Vzz_1e21_V_per_m2": 1.47, "asymmetry": 0.19}}}, "structure": {"cell": {"a": 7.914, "c": 3.321}, "sites": [["La", "2a", 0, 0, 0], ["Cr", "8h", 0.1783, 0.3649, 0], ["C", "8h", 0.2435, 0.6006, 0]], "relaxed_in": "r²SCAN", "starting_structure": "a calculated one from the Open Quantum Materials Database"}, "ground_state": {"method": "r²SCAN", "program": "dft", "energy_above_hull_meV_per_atom": 26, "magnetic_order": "antiferromagnetic"}, "notes_on_the_results": {"notes": ["At Cr and C, a coarser mesh of k-points may change the gradient by up to a quarter, or by 0.04 × 10²¹ V/m² where it is small.", "The gradients are those of the magnetic state, whose order, uneven filling of the orbitals or slight distortion can give a site a gradient or an asymmetry that the structure's symmetry forbids. Where it makes a site's atoms differ, the largest is given. Vzz runs from −1.75 to −0.53 at Cr and from +1.23 to +1.47 at C. An NQR line leaves out the hyperfine field of that order, which would split it.", "The remaining notes are on the crystal's structure and ground state.", "In its magnetic order, a distortion strains the crystal by up to 1.0% and shifts atoms by up to 0.04 Å, which is averaged out in the structure that is given."]}, "run_times": {"this_property": ["r²SCAN single point with electric field gradients, 2 runs (18 atoms, spin-polarised): 78 s (450 k-points) and 3.4 min (960 k-points) on 16 vCPUs (AMD EPYC)."]}}